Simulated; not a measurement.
{"formula": "LiNiAcF6", "space_group": "P312", "property": "Bader charges", "method": {"name": "r²SCAN+U (U = 2.4 eV on Ni), with Bader's analysis of the density", "program": "our DFT code", "known_error": "In our tests on over 100 crystals, our DFT code's and VASP's mean charges of an element differed by 0.01 e in the median, and by about 0.3 e at most, in perchlorates, where our DFT code's match a calculation with all the electrons."}, "notes": ["A Bader charge is not an oxidation state: in a salt it's usually smaller, and in an alloy it also counts how the atoms share the space.", "Our own script averages the atoms' charges, and gives any maximum of the density on a bond between two like atoms of a non-metal or metalloid to those atoms.", "The values leave out spin–orbit coupling.", "The remaining notes are on the crystal's structure and ground state.", "In our tests on five chlorides and bromides, the gap in r²SCAN with a U was up to 1.5 eV too narrow. We have tested no fluoride, whose gap may be several eV too narrow.", "r²SCAN+U can choose the wrong magnetic order, or give one to a crystal that really has none."], "caution": "The crystal's structure or ground state is in some doubt; see the notes after the results.", "structure": {"cell": {"a": 5.217, "c": 5.28}, "sites": [["Li", "1a", 0, 0, 0], ["Ni", "1c", "1/3", "2/3", 0], ["Ac", "1f", "2/3", "1/3", 0.5], ["F", "6l", 0.0374, 0.3362, 0.2168]], "relaxed_in": "r²SCAN+U (U = 2.4 eV on Ni)", "starting_structure": "a calculated one from the Alexandria database"}, "values": {"mean_charges_e": {"Li": 0.92, "Ni": 1.49, "Ac": 2.51, "F": -0.82}, "mean_basin_volumes_Å3": {"Li": 2.9, "Ni": 8.7, "Ac": 22.6, "F": 15.0}}, "ground_state": {"method": "r²SCAN+U", "program": "our DFT code", "energy_above_hull_meV_per_atom": 75, "magnetic_order": "ferromagnetic", "kind_of_order_is_decided_in_this_method": false}, "notes_on_the_results": {"notes": ["The remaining notes are on the crystal's structure and ground state.", "The magnetic order is undecided, since the lowest states are too close to rank with confidence.", "The gap depends on the order: in r²SCAN+U and on the same k-points, another state, with opposed spins and no net moment, has a gap that is 0.05 eV wider."]}, "run_times": {"this_property": ["Our DFT code, r²SCAN+U single point with Bader charges (9 atoms, 384 k-points, spin-polarised): 1.8 min on 4 vCPUs (Intel Xeon)."]}}